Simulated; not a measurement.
{"formula": "AgNiF3", "space_group": "R-3c", "property": "effective masses", "method": {"name": "r²SCAN+U without spin–orbit coupling or phonons, as the bare bands' conductivity masses, averaged over each edge's carriers at 300 K", "program": "The DFT code and BoltzTraP2 26.3.1"}, "notes": ["A carrier's mass is the harmonic mean over directions.", "The distance to the next band is the least at one k-point, among the states within 0.1 eV of the edge.", "The moments are held in their order, which a real crystal may have lost at 300 K. Another order, even of nearly the same energy, can halve or double a heavy mass.", "These masses can depend strongly on the U, and with the same U two codes differed by a quarter in one of our tests. Real carriers in such a crystal may hop as small polarons, which are left out.", "Coordinates of k are in the reciprocal axes of the conventional cell.", "The remaining notes are on the crystal's structure and ground state.", "In our tests on five chlorides and bromides, the gap in r²SCAN with a U was up to 1.5 eV too narrow. We have tested no fluoride, whose gap may be several eV too narrow.", "r²SCAN+U can choose the wrong magnetic order, or give one to a crystal that really has none."], "caution": "Some of these results are doubtful; see the notes after them.", "values": {"electron_mass_mₑ": 0.47, "electron_masses_by_direction_mₑ": {"in the ab plane": 0.46, "along c": 0.49}, "electron_density_of_states_mass_mₑ": 0.47, "effective_density_of_conduction_states_at_300_K_per_cm3": 8e+18, "conduction_bottom_at": "Γ", "distance_to_the_next_conduction_band_of_its_spin_eV": 2.11, "hole_mass_mₑ": 9.4, "hole_masses_by_direction_mₑ": {"in the ab plane": 6.9, "along c": 31}, "hole_density_of_states_mass_mₑ": 27, "effective_density_of_valence_states_at_300_K_per_cm3": 3.6e+21, "valence_top_at": "zone-boundary point k = (0, 0.5, 1)", "distance_to_the_next_valence_band_of_its_spin_eV": 0.0}, "structure": {"cell": {"a": 5.597, "c": 13.457}, "sites": [["Ag", "6a", 0, 0, 0.25], ["Ni", "6b", 0, 0, 0], ["F", "18e", 0.4283, 0, 0.25]], "relaxed_in": "r²SCAN+U (U = 2.4 eV on Ni)", "starting_structure": "a calculated one from the Alexandria database"}, "ground_state": {"method": "r²SCAN+U", "program": "dft", "energy_above_hull_meV_per_atom": 0, "magnetic_order": "antiferromagnetic"}, "notes_on_the_results": {"on_the_method": {"known_error": "We have no test on magnets or on bands as narrow as its holes', whose masses depend strongly on the functional and the U, and whose real carriers often hop as small polarons."}}, "run_times": {"this_property": ["r²SCAN+U single point with band energies, 5 runs (10 atoms, 7×7×7 k-mesh, spin-polarised): from 10 s (bands at 74 k-points) to 17 s (bands at 320 k-points) on 16 vCPUs (AMD EPYC), summing to 76 s.", "BoltzTraP2, band interpolation and Boltzmann transport (10 atoms, 22 bands, 578 irreducible k-points): 21 s on 4 vCPUs (AMD EPYC).", "Together these used 22 vCPU-minutes."]}}